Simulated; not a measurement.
{"formula": "LiSr2Pd4As3", "space_group": "P-4m2", "property": "Bader charges", "method": {"name": "r²SCAN, with Bader's analysis of the density", "program": "our DFT code", "known_error": "In our tests on over 100 crystals, our DFT code's and VASP's mean charges of an element differed by 0.01 e in the median, and by about 0.3 e at most, in perchlorates, where our DFT code's match a calculation with all the electrons."}, "notes": ["Sites are numbered by element in the order of the structure's list, and are given only where an element's atoms differ by 0.05 e or more.", "A Bader charge is not an oxidation state: in a salt it's usually smaller, and in an alloy it also counts how the atoms share the space.", "Our own script averages the atoms' charges, and gives any maximum of the density on a bond between two like atoms of a non-metal or metalloid to those atoms.", "Electrons between the atoms, as in an electride, count as an atom's unless the density has a maximum there."], "structure": {"cell": {"a": 4.351, "c": 10.258}, "sites": [["Li", "1a", 0, 0, 0], ["Sr", "2g", 0, 0.5, 0.251], ["Pd", "1c", 0.5, 0.5, 0.5], ["Pd", "1d", 0, 0, 0.5], ["Pd", "2g", 0, 0.5, 0.8749], ["As", "1b", 0.5, 0.5, 0], ["As", "2g", 0, 0.5, 0.6336]], "relaxed_in": "r²SCAN", "starting_structure": "a calculated one from the Alexandria database"}, "values": {"mean_charges_e": {"Li": 0.85, "Sr": 1.42, "Pd": -0.54, "As": -0.5}, "charges_of_unlike_sites_e": {"Pd1": -0.3, "Pd2": -0.31, "Pd3": -0.78, "As1": -0.65, "As2": -0.43}, "mean_basin_volumes_Å3": {"Li": 3.5, "Sr": 18.3, "Pd": 22.2, "As": 21.8}}, "ground_state": {"method": "r²SCAN", "program": "our DFT code", "energy_above_hull_meV_per_atom": 16, "magnetic_order": "none"}, "run_times": {"this_property": ["Our DFT code, r²SCAN single point with Bader charges (10 atoms, 432 k-points): 37 s on 4 vCPUs (Intel Xeon)."]}}